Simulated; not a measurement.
{"formula": "La8Ge5Si", "space_group": "I-4", "property": "band gap", "method": {"name": "HSE06, without phonons or spin–orbit coupling", "program": "dft", "known_error": "In our tests HSE06 closed several narrow gaps, of up to 0.3 eV, and an optical one of 0.75 eV. A zero can also be false where the real crystal has a lower symmetry."}, "caution": "The crystal's structure or ground state is in some doubt; see the notes after the results.", "structure": {"cell": {"a": 9.391, "c": 9.382}, "sites": [["La", "8g", 0.0653, 0.1851, 0.309], ["La", "8g", 0.0658, 0.3159, 0.9412], ["Ge", "2a", 0, 0, 0], ["Ge", "8g", 0.1253, 0.2502, 0.625], ["Si", "2c", 0, 0.5, 0.25]], "relaxed_in": "r²SCAN", "starting_structure": "a calculated one from the Alexandria database"}, "values": {"band_gap_eV": 0.0}, "ground_state": {"method": "r²SCAN", "program": "dft", "energy_above_hull_meV_per_atom": 0, "band_gap_eV": 0.0, "magnetic_order": "none"}, "notes_on_the_results": {"notes": ["The valence and conduction bands overlap, by at least 0.29 eV.", "The remaining notes are on the crystal's structure and ground state.", "The ground state's bands, in r²SCAN, touch or overlap only slightly, and that functional can close a real gap."]}, "run_times": {"this_property": ["HSE06 single point with band energies (14 atoms, 32 k-points, bands at 3 k-points): 40 s on 16 vCPUs (AMD EPYC)."]}}